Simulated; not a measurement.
{"formula": "Hf3RhO", "space_group": "Cmcm", "property": "plasma frequency and Fermi velocity", "method": {"name": "r²SCAN", "program": "The DFT code and BoltzTraP2 26.3.1", "known_error": "In our tests on 28 metals, its plasma frequencies missed the measured ones by 13% in the median and were mostly too high, most of all in the magnets Fe and FeSn, at 1.7 and 2.6 times the measured."}, "notes": ["BoltzTraP2 interpolated the bands from 238 irreducible k-points. The sums over the Fermi surface are at 300 K, without spin–orbit coupling. The plasma frequency is Drude's, unscreened. All electrons are taken to have one mean free path λ, which isn't calculated. Correlations that make electrons heavier are left out."], "structure": {"cell": {"a": 3.312, "b": 11.107, "c": 8.822}, "sites": [["Hf", "4c", 0, 0.0565, 0.25], ["Hf", "8f", 0, 0.3639, 0.059], ["Rh", "4c", 0, 0.7516, 0.25], ["O", "4a", 0, 0, 0]], "relaxed_in": "r²SCAN", "starting_structure": "a calculated one from the Alexandria database"}, "values": {"plasma_frequency_eV": 3.57, "rms_fermi_velocity_1e5_m_per_s": 4.42, "resistivity_times_mean_free_path_1e-16_ohm_m2": 17.7, "lowest_plasma_frequency_eV": 2.71, "highest_plasma_frequency_eV": 4.22, "resistivity_times_mean_free_path_along_best_axis_1e-16_ohm_m2": 13.3, "resistivity_times_mean_free_path_along_worst_axis_1e-16_ohm_m2": 29.1}, "ground_state": {"method": "r²SCAN", "program": "dft", "energy_above_hull_meV_per_atom": 24, "magnetic_order": "none"}, "notes_on_the_results": {"notes": ["The plasma frequency is 4.22 eV along a, 3.62 along b and 2.71 along c, with a root mean square of 3.57. On their own k-mesh, these sums have 0.41 states per eV and atom at the Fermi level.", "The resistivity times λ is 13.3 × 10⁻¹⁶ Ω m² along a, 16.5 along b and 29.1 along c, with a harmonic mean of 17.7."]}, "run_times": {"this_property": ["r²SCAN single point with band energies, 3 runs (10 atoms, 288 k-points): from 9 s (bands at 238 k-points) to 28 s (bands at 320 k-points) on 16 vCPUs, summing to 51 s.", "BoltzTraP2, band interpolation and Boltzmann transport, 2 runs (10 atoms): 3 s (7 bands, 238 irreducible k-points) and 4 s (6 bands, 96 irreducible k-points) on 4 vCPUs (AMD EPYC).", "Together these used 14 vCPU-minutes."]}}